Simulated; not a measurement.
{"material": "amorphous Sb₃₁Te₆₉", "family": "infrared chalcogenide glasses", "design": {"base": "Te", "second": "Sb", "second_percent": 31, "third": null, "third_percent": 0, "fourth": null, "fourth_percent": 0}, "nominal_atomic_percent": {"Sb": 31.0, "Te": 69.0}, "method": "One cell of this glass, which learned potentials quenched from the melt and DFT then relaxed. One cell's values scatter about the glass's. The melts were cooled under a load, which was chosen to bring six trial glasses near their measured densities. So fast a quench leaves more disorder than a real glass has, and the composition may really crystallise or unmix. VASP then calculated the cells in r²SCAN+rVV10 at one k-point, without spin. A cell counts as relaxed if no force is over 0.15 eV/Å. A learned potential proposes how the ions follow a strain or a field, and directions in which it slides are pinned. That can leave one cell's modulus a fifth too high. The moduli are Voigt's averages, an upper bound. Neighbours are counted within 0.4 Å of the sum of their covalent radii but not across four-membered rings, and their means are over the atoms. The mean bond length averages each kind of bond's median. The formation energy is from the elements' crystals and molecules, whose runs had their own cutoff and k-meshes, with no correction. The electrons' responses are plain r²SCAN's. The spectrum is of independent electrons on a finer mesh, with the empty bands raised by HSE06's shift. Tauc's line is fitted where α is 100,000 to 400,000 per cm. The index is at 1550 nm, from that spectrum alone. The index leaves out the defects' absorption, below the Tauc gap or under 0.25 eV in r²SCAN. A nearly gapless cell's index can be a fifth from the others'.", "check_against_measurements": {"summary": "Against measurements on chalcogenide films and glasses, this method's mean error, and its root-mean-square error in a change, were: density 3% low and 4% (32 cases, and 1 with no value); Young's modulus 14% low and 20% (32 cases); index 7% high and 11% (18 cases); dielectric constant κ 4% high and 24% (8 cases, and 2 with no value); Tauc gap 22% low and 29% (27 cases). Over amorphous materials of all sorts, they were 1% high and 2% for 50 bond lengths, and 1% high and 13% for 53 coordination numbers. Between like materials the Tauc gap did no better than predicting no change. There were too few cases to judge dielectric constant κ. No formation energy or thermal conductivity was compared.", "properties": {"density": {"bar": "met", "least_change_taken_as_resolved": "10%"}, "Young's modulus": {"bar": "missed, with an error in a change of 20%, against a bar of 13% and 44% for predicting no change", "least_change_taken_as_resolved": "22%"}, "refractive index": {"bar": "missed, with an error in a change of 11%, against a bar of 3.5% and 22% for predicting no change", "least_change_taken_as_resolved": "13%"}, "mean bond length": {"bar": "missed, with an error in a change of 2.7% among films, against a bar of 2% and 22% for predicting no change", "least_change_taken_as_resolved": "4%"}, "mean coordination number": {"bar": "missed, with an error in a change of 13% (15% among films), against a bar of 10% and 69% for predicting no change", "least_change_taken_as_resolved": "17%"}}, "failed": {"Tauc gap, between like materials": "an error in a change of 29%, against a bar of 9% and 24% for predicting no change"}}, "atoms_in_the_cell": {"Sb": 32, "Te": 71}, "density_g_per_cm3": 5.907, "youngs_modulus_gpa": 22.628, "mean_coordination": 2.563, "mean_bond_length_angstrom": 2.902, "formation_energy_ev_per_atom": 0.019, "refractive_index": 5.051, "tauc_gap_ev": 0.617, "bulk_modulus_gpa": 18.498, "shear_modulus_gpa": 8.729, "hse06_gap_between_levels_at_gamma_ev": 0.324, "failures": ["It gave no response to a field. Its gap in r²SCAN is under 0.25 eV, which is too narrow for a finite field."], "structure_from_the_learned_potential": {"cubic_cell_side_angstrom": 15.169, "positions_angstrom": {"Sb": [[11.157, 11.575, 3.645], [4.293, 9.306, 12.819], [14.423, 1.957, 11.125], [12.806, 5.684, 12.42], [14.011, 11.129, 14.555], [4.243, 11.765, 1.63], [4.567, 5.525, 4.489], [13.368, 2.502, 0.284], [10.349, 2.261, 7.987], [15.169, 0.895, 7.214], [8.995, 9.343, 1.206], [13.393, 4.643, 8.443], [0.982, 9.527, 1.242], [9.206, 2.313, 1.249], [4.112, 1.674, 1.163], [0.915, 7.149, 14.707], [1.076, 7.886, 5.769], [1.703, 8.144, 12.074], [11.491, 9.745, 11.714], [3.939, 1.95, 6.887], [11.096, 14.173, 0.668], [14.061, 13.027, 10.685], [11.921, 5.52, 4.557], [12.515, 10.626, 7.602], [5.169, 5.198, 12.036], [3.877, 6.581, 8.503], [8.407, 11.992, 13.03], [1.142, 2.636, 3.801], [7.75, 14.518, 5.072], [11.056, 5.912, 1.028], [7.682, 6.051, 8.865], [1.231, 12.174, 5.275]], "Te": [[13.452, 6.87, 6.464], [14.686, 10.384, 11.902], [9.061, 13.125, 2.508], [7.933, 2.484, 10.581], [5.604, 14.176, 0.634], [15.008, 11.645, 8.401], [2.93, 0.51, 4.697], [11.68, 1.429, 2.496], [8.927, 4.753, 2.718], [11.665, 7.868, 9.515], [6.221, 11.122, 9.621], [6.003, 15.052, 7.464], [4.313, 6.788, 14.545], [0.079, 13.751, 14.16], [2.459, 5.509, 11.212], [13.292, 7.767, 14.543], [8.856, 12.316, 6.844], [5.63, 7.713, 10.619], [3.607, 2.261, 11.817], [1.413, 14.424, 11.091], [3.42, 9.453, 5.089], [11.596, 8.001, 3.027], [7.051, 8.142, 2.825], [8.998, 8.786, 8.591], [9.765, 4.911, 7.242], [2.214, 14.668, 8.428], [12.668, 2.757, 6.284], [1.729, 12.75, 2.511], [13.029, 0.243, 13.613], [2.405, 4.94, 6.229], [2.206, 1.645, 14.155], [6.021, 7.198, 6.637], [13.115, 0.105, 8.982], [11.185, 11.907, 9.898], [9.693, 1.315, 5.359], [2.492, 11.175, 14.442], [0.735, 3.345, 8.997], [6.442, 5.503, 1.125], [6.162, 3.025, 14.858], [5.764, 12.256, 4.164], [4.637, 12.704, 6.627], [11.699, 13.115, 6.093], [6.834, 10.569, 14.973], [10.003, 8.399, 5.936], [8.05, 10.192, 4.985], [14.017, 4.744, 2.752], [6.207, 3.312, 5.463], [4.616, 13.309, 13.062], [11.139, 11.608, 14.23], [6.467, 1.571, 3.303], [9.826, 0.365, 11.756], [3.532, 8.656, 2.365], [11.918, 3.264, 10.735], [8.531, 14.98, 14.124], [3.733, 11.61, 10.716], [9.444, 7.372, 14.402], [5.589, 0.141, 11.451], [14.358, 6.909, 10.371], [14.316, 14.178, 5.053], [14.489, 10.116, 4.941], [5.602, 3.834, 9.216], [2.965, 4.14, 2.236], [8.607, 9.383, 11.774], [13.227, 12.738, 2.175], [8.733, 4.956, 11.565], [10.684, 3.423, 14.207], [7.775, 13.364, 10.37], [2.246, 8.931, 8.338], [14.995, 4.097, 13.303], [0.396, 0.952, 1.665], [0.736, 6.821, 2.897]]}}, "structure_relaxed_by_dft": {"cubic_cell_side_angstrom": 15.386, "positions_angstrom": {"Sb": [[11.47, 11.597, 3.628], [4.087, 9.47, 13.137], [14.585, 1.823, 11.318], [13.009, 5.565, 12.398], [14.474, 11.324, 14.732], [4.539, 11.854, 2.387], [4.743, 5.974, 4.891], [13.316, 2.301, 0.254], [10.192, 2.059, 7.756], [0.139, 0.868, 7.265], [8.868, 9.82, 0.697], [13.472, 4.429, 8.331], [1.125, 9.645, 1.321], [9.178, 2.333, 1.183], [4.178, 2.155, 1.022], [0.746, 7.161, 15.146], [0.657, 8.366, 6.179], [1.505, 8.11, 12.488], [12.092, 9.678, 11.797], [4.181, 2.604, 6.986], [11.257, 14.145, 0.606], [14.037, 13.182, 10.753], [12.051, 5.224, 4.363], [12.762, 10.779, 7.615], [5.283, 5.61, 12.594], [4.206, 6.72, 8.925], [8.888, 12.394, 12.984], [1.02, 3.167, 3.559], [7.605, 14.399, 5.025], [11.258, 6.1, 0.776], [7.993, 6.116, 8.97], [1.176, 12.497, 5.41]], "Te": [[14.401, 5.671, 5.778], [15.193, 10.571, 12.06], [9.29, 12.932, 2.411], [8.152, 2.712, 10.792], [5.967, 14.104, 1.235], [15.218, 11.809, 8.526], [2.48, 1.212, 5.048], [11.573, 1.157, 2.395], [9.114, 4.812, 2.739], [12.177, 7.879, 9.404], [6.221, 11.286, 9.68], [6.146, 0.07, 7.316], [4.419, 7.155, 14.897], [0.111, 14.044, 14.314], [2.61, 5.562, 11.564], [13.397, 7.852, 14.607], [9.112, 12.217, 6.961], [5.984, 7.859, 10.908], [3.475, 2.305, 11.799], [1.227, 14.285, 11.586], [3.179, 9.672, 6.148], [11.878, 7.845, 3.183], [7.109, 8.577, 2.517], [9.348, 8.69, 8.629], [10.087, 4.873, 7.327], [2.333, 15.188, 8.853], [12.745, 2.344, 6.412], [2.075, 13.169, 2.77], [12.95, 15.233, 13.332], [2.612, 5.152, 6.544], [2.296, 1.68, 14.256], [6.138, 7.555, 6.911], [13.308, 0.048, 9.156], [11.336, 11.808, 10.015], [9.133, 1.497, 5.243], [2.678, 11.271, 14.865], [0.627, 3.352, 9.126], [6.883, 5.875, 1.187], [6.288, 3.345, 14.981], [5.63, 11.973, 4.991], [3.967, 13.642, 7.037], [11.748, 13.225, 6.112], [6.846, 11.261, 14.645], [10.369, 8.339, 5.949], [8.487, 10.238, 4.985], [13.573, 4.724, 1.899], [6.259, 3.618, 5.347], [4.68, 13.677, 12.96], [11.669, 11.463, 14.339], [5.915, 0.615, 3.249], [10.186, 0.431, 12.089], [3.353, 8.719, 2.895], [12.153, 3.184, 10.784], [8.644, 15.09, 14.287], [3.752, 11.971, 10.952], [8.758, 7.624, 14.199], [5.487, 0.321, 11.307], [14.73, 6.791, 10.45], [14.516, 14.455, 5.149], [14.555, 10.467, 4.902], [5.75, 3.838, 9.709], [3.084, 4.52, 2.167], [9.185, 9.321, 11.983], [13.463, 12.961, 2.161], [9.205, 5.156, 11.486], [10.653, 3.531, 14.449], [7.765, 13.389, 10.464], [2.768, 9.239, 8.916], [15.05, 3.981, 13.526], [0.379, 1.178, 1.653], [1.092, 7.18, 3.596]]}}, "run_times": ["melt and quench on a learned NEP in LAMMPS, and an anneal on PET-MAD-S 1.6, 6 runs (97 to 103 atoms): 768 to 1,557 s each on 4 vCPUs (AMD EPYC).", "r²SCAN+rVV10 relaxation in VASP, 6 runs (97 to 103 atoms): 960 to 2,816 s each on 16 vCPUs (AMD EPYC, Intel Xeon).", "a step, with no result, 4 runs: 58 to 167 s each on 16 vCPUs (AMD EPYC, Intel Xeon).", "r²SCAN+rVV10 elastic constants in VASP, 6 runs (97 to 103 atoms): 1,327 to 1,921 s each on 16 vCPUs (AMD EPYC).", "HSE06 levels in VASP, 4 runs (97 to 103 atoms): 156 to 291 s each on 16 vCPUs (AMD EPYC).", "r²SCAN optical spectrum in VASP, 4 runs (97 to 103 atoms): 363 to 1,073 s each on 16 vCPUs (AMD EPYC, Intel Xeon)."]}